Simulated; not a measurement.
{"formula": "BN", "space_group": "P6_3/mmc", "property": "self-trapping of a carrier as a small polaron", "of": {"carrier": "electron"}, "method": {"name": "r²SCAN+rVV10 supercell at one k-point, searched from several distortions in PBEsol, with the carrier's self-interaction avoided by taking its energy from an orbital of the distorted, neutral cell and its forces from a run with a twentieth of it, and corrected for the cell's size", "program": "VASP 6.6.1, with our DFT code for the permittivities, and pydefect 0.10.1 for the correction", "known_error": "In 34 cases in oxides and halides, of which only three were free holes, it agreed with measurement on whether a carrier traps itself."}, "notes": ["A starting distortion around a single atom was calculated for B, and for no other element.", "The remaining notes are on the crystal's structure and ground state.", "A crystal with this formula and space group has been made, but this one began from another, predicted structure, and needn't have the same arrangement of atoms.", "The gap in r²SCAN+rVV10 is typically 20 to 30% too narrow, by our tests."], "caution": "Some of these results are doubtful; see the notes after them.", "structure": {"cell": {"a": 2.5, "c": 6.587}, "sites": [["B", "2b", 0, 0, 0.25], ["N", "2c", "1/3", "2/3", 0.25]], "relaxed_in": "r²SCAN+rVV10", "starting_structure": "a calculated one from the Alexandria database"}, "values": {"trapping_energy_eV": 0.0}, "ground_state": {"method": "r²SCAN+rVV10", "program": "our DFT code", "energy_above_hull_meV_per_atom": 0, "magnetic_order": "none"}, "notes_on_the_results": {"notes": ["The perfect crystal gains by a distortion that a defect or a carrier set off in another calculation, so it is probably unstable at 0 K, and these numbers are for the undistorted form.", "The supercell has 96 atoms, and its images lie 10.0 Å apart. In that cell, at one mean-value k-point, away from Γ, VASP relaxed two starting distortions with PBEsol, and then with r²SCAN+rVV10 the lowest that stayed localised and the likeliest that didn't. In r²SCAN+rVV10, at that k-point, the undistorted cell's lowest empty orbital is 90% on B and 10% on N, counting only what lies within spheres about the atoms, which would miss much of it if it is s-like. The electron's level is the energy of the lowest empty orbital of the distorted, neutral cell.", "A localised electron is only metastable, and costs 0.50 eV more than a free one at the conduction-band bottom. So the trapping energy is given as 0. Its level lies 1.23 eV below that edge, and the distortion costs 1.73 eV.", "The carrier is shared by two B, which close from 3.29 to 2.36 Å and hold 21% of its orbital each.", "These energies already include pydefect's correction for the cell's small size, mostly for the ions' polarisation beyond it. It lowers the electron's energy by 0.13 eV and deepens its level by 0.25 eV, but those parts depend on the supercell, and only the totals belong to the crystal. The correction uses a high-frequency permittivity of 2.6 to 4.6 by axis, and a static permittivity of 3.0 to 6.3 by axis."]}, "run_times": {"this_property": ["Our DFT code, r²SCAN single point, 2 runs (4 atoms): 3 s (324 k-points) and 4 s (1,350 k-points) on 4 vCPUs (AMD EPYC).", "Our DFT code, r²SCAN single point with band energies, 4 runs (4 atoms, 324 k-points): from 3 s (bands at 15 k-points) to 5 s (bands at 158 k-points) on 4 vCPUs (AMD EPYC), summing to 15 s.", "Our DFT code, r²SCAN DFPT Γ-point phonons, permittivity and Born charges with their ground state (4 atoms, 324 k-points, further k-points of its own for the field's response): 11 s on 4 vCPUs (AMD EPYC).", "pydefect, finite-size charge corrections, 2 runs: 6 to 7 s each on 4 vCPUs (AMD EPYC)."]}}